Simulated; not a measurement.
{"material": "Ta(110) on MoN(10−10) (δ-MoN structure)", "family": "metal films on ceramics with which they would react", "design": {"metal": "Ta(110)", "substrate": "MoN(10-10)"}, "interface": "Ta(110) on MoN(10−10) (δ-MoN structure)", "metal_structure": "bcc", "model": "A clean film on a clean face, at 0 K. It is strained to a common cell with at least six of its atoms to a layer, and never to a smaller one or a multiple of that, even where the two lattices match, so it usually meets the face at many different sites. The work of adhesion is the work to part them, or twice the metal's surface energy if that is less. The contact angle follows from it by the Young–Dupré equation.", "method": "r²SCAN+rVV10 with PAW at 450 eV, in the DFT code. The learned potential PET-MAD searched for the face's reconstruction and the film's placing, and DFT relaxed the lowest that it found, with the ceramic's lower half held and the film's outer layers rigid. There is no dipole correction. Each material's crystal and surface energy, and an insulator's band edges, were calculated once beforehand, and aren't among this design's timed runs.", "check_against_measurements": {"summary": "This method failed its check. On 45 pairs that would react, changes in the work of adhesion were 1.3 J/m² from those of liquid drops, mostly read at second hand, where 0.45 was allowed and predicting none gives 0.94. Under half of the large changes had the right sign. The drops' works were divided by 0.78, for temperature. A real drop lies on the products of its reaction, while this film lies on the unreacted crystal. The angle was not scored, and the height and any barrier are unchecked.", "properties": {}}, "known_limit": "The work to part is the strained film's, while the metal's surface energy is the unstrained one. The contact angle, the cap on the work of adhesion and any interface energy therefore mix the two, and may be biased where the strain changes the film's area by over 5%, as it does in this cell. The size of that bias wasn't calculated.", "work_of_adhesion_J_per_m2": 4.36, "work_to_part_J_per_m2": 4.36, "work_to_part_before_sides_relax_J_per_m2": 5.18, "work_to_part_by_PET_MAD_J_per_m2": 3.78, "contact_angle_degrees": 58, "metal_surface_energy_J_per_m2": 2.86, "ceramic_surface_energy_mean_of_both_faces_J_per_m2": 2.47, "first_layer_above_highest_ceramic_atom_angstrom": 1.54, "first_layer_to_nearest_ceramic_atom": {"Ta–N": {"least_angstrom": 1.98, "mean_angstrom": 2.3}, "Ta–Mo": {"least_angstrom": 2.73, "mean_angstrom": 2.85}}, "in_the_top_angstrom_of_a_cell_of_the_bare_face": "3 N and 4 Mo", "area_angstrom2": 64.4, "film_principal_strains": [-0.0044, -0.0634], "angle_as_laid_between_film_shortest_in_plane_bond_and_face_shortest_repeat_degrees": 45.5, "k_mesh": [3, 3, 1], "crystals": ["MoN is indexed in P63mc, with a = 5.723 Å, c = 5.630 Å, as DFT relaxed it. It started from the Crystallography Open Database's entry 1532798, which PET-MAD relaxed first."], "structure_relaxed_by_PET_MAD": {"cell_angstrom": [[-5.723, 5.63, 0.0], [-5.723, -5.63, 0.0], [0.0, 0.0, 28.834]], "elements": ["N", "N", "N", "N", "Mo", "Mo", "Mo", "Mo", "Mo", "Mo", "Mo", "Mo", "N", "N", "N", "N", "N", "N", "N", "N", "Mo", "Mo", "Mo", "Mo", "Mo", "Mo", "Mo", "Mo", "N", "N", "N", "N", "N", "N", "N", "N", "Mo", "Mo", "Mo", "Mo", "Mo", "Mo", "Mo", "Mo", "N", "N", "N", "N", "N", "N", "N", "N", "Mo", "Mo", "Mo", "Mo", "Mo", "Mo", "Mo", "Mo", "N", "N", "N", "N", "Ta", "Ta", "Ta", "Ta", "Ta", "Ta", "Ta", "Ta", "Ta", "Ta", "Ta", "Ta", "Ta", "Ta", "Ta", "Ta", "Ta", "Ta", "Ta", "Ta", "Ta", "Ta", "Ta", "Ta", "Ta", "Ta", "Ta", "Ta", "Ta", "Ta", "Ta", "Ta", "Ta", "Ta", "Ta", "Ta"], "positions_angstrom": [[-4.288, 4.186, 5.59], [-4.288, -1.444, 5.59], [-7.148, -1.434, 5.5], [-7.148, 4.196, 5.5], [-8.536, -2.805, 6.243], [-8.536, 2.825, 6.243], [-5.752, -0.058, 6.238], [-5.752, 5.572, 6.238], [-5.762, -2.807, 6.262], [-5.762, 2.823, 6.262], [-2.816, -0.052, 6.24], [-8.539, -0.052, 6.24], [-1.422, 1.383, 5.604], [-7.145, 1.383, 5.604], [-4.288, 1.391, 6.772], [-10.011, 1.391, 6.772], [-5.728, -1.382, 7.83], [-5.728, 4.248, 7.83], [-8.572, -1.468, 7.829], [-2.849, -1.468, 7.829], [-4.236, 0.009, 8.526], [-9.959, 0.009, 8.526], [-1.493, 0.021, 8.553], [-7.216, 0.021, 8.553], [-4.334, 2.782, 8.55], [-4.334, -2.847, 8.55], [-7.099, -2.837, 8.59], [-7.099, 2.792, 8.59], [-5.723, -4.354, 9.42], [-5.723, 1.276, 9.42], [-2.862, 1.454, 9.421], [-8.585, 1.454, 9.421], [-7.141, -1.368, 10.266], [-1.418, -1.359, 10.279], [-10.006, -1.486, 10.255], [-4.289, -1.488, 10.245], [-5.791, -2.848, 11.075], [-5.813, 2.804, 11.129], [-8.672, -0.01, 11.157], [-2.969, -0.011, 11.096], [-8.474, -2.831, 11.127], [-2.761, -2.824, 11.177], [-5.63, -0.069, 11.116], [-5.602, 5.55, 11.17], [-4.318, 1.46, 11.896], [-4.289, -4.168, 11.957], [-7.116, -4.324, 11.9], [-7.14, 1.327, 11.959], [-8.608, -1.428, 12.715], [-2.81, -1.389, 12.716], [-5.724, -1.417, 14.286], [-5.668, 4.22, 14.525], [-1.357, -0.069, 13.575], [-7.147, -0.076, 13.543], [-4.292, -0.025, 13.453], [-10.008, -0.019, 13.596], [-7.14, -2.811, 13.439], [-7.121, 2.845, 13.589], [-4.325, 2.862, 13.543], [-4.281, -2.741, 13.537], [-2.853, 1.397, 14.041], [-8.578, 1.424, 14.331], [-5.73, -4.137, 14.521], [-5.707, 1.314, 14.526], [-11.736, 0.098, 16.181], [-9.163, -1.211, 16.122], [-12.328, 3.229, 16.119], [-13.785, -1.626, 16.124], [-11.202, -2.937, 16.18], [-14.325, 1.402, 16.032], [-9.835, 1.951, 16.126], [-13.101, -4.79, 16.126], [-16.326, -0.429, 16.117], [-12.104, 1.698, 18.581], [-9.549, 0.448, 18.543], [-7.0, -0.791, 18.551], [-14.021, -0.182, 18.542], [-11.471, -1.418, 18.602], [-8.916, -2.651, 18.544], [-15.934, -2.045, 18.552], [-13.389, -3.289, 18.545], [-10.834, -4.531, 18.584], [-11.786, 0.145, 21.004], [-9.242, -1.106, 21.004], [-12.422, 3.272, 21.004], [-13.694, -1.732, 21.004], [-11.15, -2.983, 21.004], [-14.33, 1.396, 21.004], [-9.878, 2.021, 21.004], [-13.058, -4.86, 21.004], [-16.238, -0.481, 21.004], [-12.104, 1.708, 23.334], [-9.56, 0.457, 23.334], [-7.016, -0.794, 23.334], [-14.012, -0.168, 23.334], [-11.468, -1.419, 23.334], [-8.924, -2.67, 23.334], [-15.92, -2.045, 23.334], [-13.376, -3.296, 23.334], [-10.832, -4.547, 23.334]]}, "structure_relaxed_by_DFT": {"cell_angstrom": [[-5.723, 5.63, 0.0], [-5.723, -5.63, 0.0], [0.0, 0.0, 28.834]], "elements": ["N", "N", "N", "N", "Mo", "Mo", "Mo", "Mo", "Mo", "Mo", "Mo", "Mo", "N", "N", "N", "N", "N", "N", "N", "N", "Mo", "Mo", "Mo", "Mo", "Mo", "Mo", "Mo", "Mo", "N", "N", "N", "N", "N", "N", "N", "N", "Mo", "Mo", "Mo", "Mo", "Mo", "Mo", "Mo", "Mo", "N", "N", "N", "N", "N", "N", "N", "N", "Mo", "Mo", "Mo", "Mo", "Mo", "Mo", "Mo", "Mo", "N", "N", "N", "N", "Ta", "Ta", "Ta", "Ta", "Ta", "Ta", "Ta", "Ta", "Ta", "Ta", "Ta", "Ta", "Ta", "Ta", "Ta", "Ta", "Ta", "Ta", "Ta", "Ta", "Ta", "Ta", "Ta", "Ta", "Ta", "Ta", "Ta", "Ta", "Ta", "Ta", "Ta", "Ta", "Ta", "Ta", "Ta", "Ta"], "positions_angstrom": [[-4.288, 4.186, 5.59], [-4.288, -1.444, 5.59], [-7.148, -1.434, 5.5], [-7.148, 4.196, 5.5], [-8.536, -2.805, 6.243], [-8.536, 2.825, 6.243], [-5.752, -0.058, 6.238], [-5.752, 5.572, 6.238], [-5.762, -2.807, 6.262], [-5.762, 2.823, 6.262], [-2.816, -0.052, 6.24], [-8.539, -0.052, 6.24], [-1.422, 1.383, 5.604], [-7.145, 1.383, 5.604], [-4.288, 1.391, 6.772], [-10.011, 1.391, 6.772], [-5.728, -1.382, 7.83], [-5.728, 4.248, 7.83], [-8.572, -1.468, 7.829], [-2.849, -1.468, 7.829], [-4.236, 0.009, 8.526], [-9.959, 0.009, 8.526], [-1.493, 0.021, 8.553], [-7.216, 0.021, 8.553], [-4.334, 2.782, 8.55], [-4.334, -2.847, 8.55], [-7.099, -2.837, 8.59], [-7.099, 2.792, 8.59], [-5.723, -4.354, 9.42], [-5.723, 1.276, 9.42], [-2.862, 1.454, 9.421], [-8.585, 1.454, 9.421], [-7.134, -1.366, 10.258], [-1.407, -1.359, 10.262], [-10.004, -1.461, 10.231], [-4.285, -1.467, 10.23], [-5.795, -2.841, 11.03], [-5.812, 2.789, 11.043], [-8.647, 0.003, 11.123], [-2.913, -0.002, 11.057], [-8.501, -2.829, 11.056], [-2.762, -2.832, 11.11], [-5.624, -0.056, 11.094], [-5.605, 5.572, 11.128], [-4.316, 1.472, 11.856], [-4.283, -4.164, 11.923], [-7.116, -4.306, 11.852], [-7.137, 1.346, 11.931], [-8.613, -1.421, 12.682], [-2.815, -1.392, 12.679], [-5.735, -1.408, 14.254], [-5.668, 4.243, 14.514], [-1.382, -0.036, 13.525], [-7.146, -0.062, 13.493], [-4.286, -0.029, 13.401], [-10.019, 0.009, 13.558], [-7.125, -2.78, 13.367], [-7.098, 2.86, 13.531], [-4.319, 2.876, 13.504], [-4.302, -2.719, 13.486], [-2.853, 1.427, 13.962], [-8.58, 1.465, 14.276], [-5.73, -4.123, 14.471], [-5.707, 1.301, 14.489], [-11.745, 0.14, 16.128], [-9.196, -1.193, 16.025], [-12.357, 3.264, 16.052], [-13.763, -1.616, 16.015], [-11.199, -2.952, 16.122], [-14.326, 1.406, 15.942], [-9.837, 1.979, 16.058], [-13.123, -4.783, 16.054], [-16.319, -0.426, 16.057], [-12.109, 1.71, 18.5], [-9.555, 0.456, 18.468], [-7.018, -0.781, 18.476], [-14.03, -0.162, 18.453], [-11.476, -1.408, 18.524], [-8.919, -2.65, 18.456], [-15.931, -2.031, 18.479], [-13.397, -3.269, 18.467], [-10.842, -4.52, 18.501], [-11.793, 0.157, 20.882], [-9.249, -1.094, 20.882], [-12.429, 3.284, 20.882], [-13.701, -1.72, 20.882], [-11.157, -2.971, 20.882], [-14.337, 1.408, 20.882], [-9.885, 2.033, 20.882], [-13.065, -4.848, 20.882], [-16.245, -0.469, 20.882], [-12.111, 1.72, 23.212], [-9.567, 0.469, 23.212], [-7.024, -0.782, 23.212], [-14.019, -0.156, 23.212], [-11.475, -1.407, 23.212], [-8.931, -2.658, 23.212], [-15.927, -2.033, 23.212], [-13.383, -3.284, 23.212], [-10.839, -4.535, 23.212]]}, "notes_on_the_results": {"warnings": ["The ceramic's highest atom, from which the height is taken, is one N that stands 0.33 Å higher than the top of the bare face. It needn't have risen alone.", "By PET-MAD's energies of known phases, these two would react, by 0.54 eV an atom. This is their contact before any new phase has grown."]}, "run_times": ["search of a film's placings with PET-MAD (100 atoms): 78 s on 16 vCPUs (AMD EPYC).", "r²SCAN+rVV10 relaxation of a slab, 5 runs (36 to 100 atoms): 20 to 302 s each on 16 vCPUs (AMD EPYC)."]}